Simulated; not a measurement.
{"formula": "In2Se2S", "space_group": "I4_1md", "property": "point defect", "of": {"defect": "N on Se's site"}, "method": {"name": "HSE06 supercell at one k-point, with the atoms held where r²SCAN+rVV10 left them after a search in PBEsol, and corrected for its size", "program": "VASP 6.6.1, with our DFT code for the band gap and the permittivities, and pydefect 0.10.1 for the correction", "known_error": "Only two deep acceptors' levels were checked, which were 0.06 and 0.13 eV deeper than measured."}, "notes": ["Charges from +1 to −1 were calculated, in a supercell of 50 atoms whose images lie 12.0 Å apart. There, at one mean-value k-point, away from Γ, VASP relaxed ten defect structures with PBEsol, and then, with r²SCAN+rVV10, the best at each charge that the defect held. A relaxation stops, often at its first step in the second functional, once it is predicted to gain under 4 meV more in the first or 8 meV in the second, and that gain is counted. One that runs out of steps may have up to 50 meV left. The size correction (after Kumagai and Oba) uses a static permittivity of 7.1 to 8.3 by axis.", "Only the nearest neighbours are listed, so longer bonds may be left out.", "The remaining notes are on the crystal's structure and ground state.", "The gap in r²SCAN+rVV10 is typically 20 to 30% too narrow, by our tests."], "caution": "Some of these results are doubtful; see the notes after them.", "structure": {"cell": {"a": 7.421, "c": 11.952}, "sites": [["In", "8b", 0, 0.2388, 0], ["Se", "8b", 0, 0.24, 0.2171], ["S", "4a", 0, 0, 0.6297]], "relaxed_in": "r²SCAN+rVV10", "starting_structure": "a calculated one from the Alexandria database"}, "values": {"host_band_gap_eV": 2.35, "stable_charges": [1, 0, -1], "transition_levels": [{"charges": "+1/0", "above_valence_band_eV": 0.69, "below_conduction_band_eV": 1.66}, {"charges": "0/-1", "above_valence_band_eV": 1.24, "below_conduction_band_eV": 1.11}]}, "ground_state": {"method": "r²SCAN+rVV10", "program": "our DFT code", "energy_above_hull_meV_per_atom": 86, "magnetic_order": "none"}, "notes_on_the_results": {"notes": ["VASP then ran HSE06 on three of the defect's structures and on the perfect cell, with the atoms held. Those are the states that were stable in r²SCAN or might become so, and the hybrid hasn't tested any other charge. The valence-band top is the perfect cell's highest level, moved by r²SCAN's step from its k-point to the true top, and the gap of 2.4 eV is HSE06's by our DFT code.", "As the Fermi level rises through the gap, the defect's charge goes from +1 to 0, then −1. (+1/0) lies 0.69 eV above the valence-band top and 1.66 eV below the conduction-band bottom. (0/−1) lies 1.24 eV above the valence-band top and 1.11 eV below the conduction-band bottom.", "Counting from the valence-band top, the study from r²SCAN+rVV10's energies, in the same gap, has (+1/0) at 0.54 eV; (0/−1) at 1.18 eV.", "At a charge of −1, it has 3 In at 2.09 to 2.13 Å, where Se had 3 In at 2.60 to 2.65 Å, and lies 0.5 Å off the site. At a charge of 0, with one unpaired electron and 72% of the atoms' spin on one N, it has 3 In at 2.16 Å, where Se had 3 In at 2.60 to 2.65 Å, and lies 0.9 Å off the site. At a charge of +1, it has 1 Se at 2.00 Å and 3 In at 2.21 Å, where Se had 3 In at 2.60 to 2.65 Å, and lies 1.3 Å off the site, and one Se atom has moved 0.9 Å towards the defect's site.", "At a charge of +1 at least one starting structure didn't settle, or rearranged the whole cell, and is left out."]}, "run_times": {"this_property": ["Our DFT code, r²SCAN single point, 2 runs (10 atoms): 5 s (3×3×3 k-mesh) and 13 s (5×5×5 k-mesh) on 4 vCPUs (Intel Xeon).", "Our DFT code, r²SCAN single point with band energies, 4 runs (10 atoms): from 9 s (3×3×3 k-mesh, bands at 8 k-points) to 32 s (3×3×3 k-mesh, bands at 42 k-points) on 4 vCPUs (Intel Xeon), summing to 72 s.", "Our DFT code, HSE06 single point with band energies (10 atoms, 3×3×3 k-mesh, bands at 2 k-points): 61 s on 16 vCPUs (AMD EPYC).", "Our DFT code, r²SCAN DFPT Γ-point phonons, permittivity and Born charges with their ground state (10 atoms, 75 k-points, further k-points of its own for the field's response): 85 s on 4 vCPUs (AMD EPYC 9R45).", "pydefect, finite-size charge corrections, 11 runs: 2 to 4 s each on 4 vCPUs, summing to 25 s.", "Its runs, timed or not, include those on the perfect crystal, and the semilocal search for the defect's structures."]}}